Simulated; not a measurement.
{"formula": "YPtCuSi2", "space_group": "P4/nmm", "property": "relaxed structure and formation energy", "method": {"name": "r²SCAN", "program": "dft", "known_error": "On alloys and other crystals with few anions or none in our tests, it missed measured formation enthalpies by 0.05 eV per atom and volumes by 1.5% on average. Its competing phases and elements may have used any of our builds. Put on one zero, their energies agreed within 0.13 meV per atom in nine of ten, but about one magnetic run in fifty ended in another state."}, "notes": ["A learned potential took the relaxation's first steps, and DFT finished it. No distortion of lower symmetry was looked for, except any that an order of spins or orbitals brings, so the crystal may be unstable against one.", "The values with spin–orbit coupling rest on a further run, with no atom moved. All the others leave it out.", "The hull is built from a list of measured and predicted phases of these elements, in the same method. Most of those were relaxed by a learned potential and then loosely by DFT, which in a few left the potential's cell as it was.", "In our tests the cohesive energies of 22 transition metals missed by 0.4 eV per atom on average, and a compound carries its elements' errors in proportion.", "The states at the Fermi level are averaged over about 0.1 eV.", "A label such as Si1 counts that element's sites, in the structure's order.", "The formation energy is relative to hcp Y (ferromagnetic in r²SCAN, unlike the real metal; the moments lower that metal by about 40 meV per Y atom), fcc Pt, fcc Cu and diamond Si.", "Our list of phases has no other structure of this formula, so none was compared."], "structure": {"origin_choice": 2, "cell": {"a": 4.061, "c": 10.037}, "sites": [["Y", "2c", 0.25, 0.25, 0.2385], ["Pt", "2c", 0.25, 0.25, 0.6296], ["Cu", "2a", 0.75, 0.25, 0], ["Si", "2b", 0.75, 0.25, 0.5], ["Si", "2c", 0.25, 0.25, 0.8704]], "relaxed_in": "r²SCAN", "before_relaxation": {"source": "a guess, made by putting other elements into another crystal's structure, and relaxing or resizing it with learned potentials", "space_group": "P4/nmm", "origin_choice": 2, "cell": {"a": 4.021, "c": 10.199}, "sites": [["Y", "2c", 0.25, 0.25, 0.2366], ["Pt", "2c", 0.25, 0.25, 0.6331], ["Cu", "2a", 0.75, 0.25, 0], ["Si", "2b", 0.75, 0.25, 0.5], ["Si", "2c", 0.25, 0.25, 0.87]]}}, "values": {"formation_energy_eV_per_atom": -0.901, "energy_above_hull_meV_per_atom": 11, "cohesive_energy_eV_per_atom": 5.51, "band_gap_eV": 0.0, "states_at_fermi_level_per_eV_per_atom": 0.29, "unenhanced_sommerfeld_coefficient_mJ_per_K2_per_mol_of_atoms": 0.69, "density_g_per_cm3": 8.1, "volume_Å3_per_atom": 16.55, "magnetic_order": "none", "formation_energy_with_spin_orbit_eV_per_atom": -0.9, "band_gap_with_spin_orbit_eV": 0.0, "states_at_fermi_level_with_spin_orbit_per_eV_per_atom": 0.3, "dimensions_of_bonding": 3, "is_polar": false, "nearest_neighbours_Å": {"Cu–Si": 2.41, "Pt–Si": 2.41, "Y–Si": 3.07}, "neighbours": {"Y": "8 Si (4 at 3.07 and 4 at 3.32 Å), 4 Cu at 3.14 Å and 4 Pt at 3.16 Å [1 more Si at 3.69 Å]", "Pt": "5 Si (4 at 2.41 and 1 at 2.42 Å) and 4 Y at 3.16 Å", "Cu": "4 Si at 2.41 Å, 4 Cu at 2.87 Å and 4 Y at 3.14 Å", "Si1": "4 Pt at 2.41 Å, 4 Si at 2.87 Å and 4 Y at 3.32 Å", "Si2": "4 Cu at 2.41 Å, 1 Pt at 2.42 Å and 4 Y at 3.07 Å"}, "shortest_distances_of_other_pairs_Å": {"Pt–Pt": 3.87}, "lowest_mixture_of_other_formulas": [{"formula": "Y2Pt3CuSi4", "space_group": "P-4m2", "share_of_atoms": 0.667, "formation_energy_eV_per_atom": -1.051, "structure_is_from": "Alexandria"}, {"formula": "YCu2Si2", "space_group": "I4/mmm", "share_of_atoms": 0.333, "formation_energy_eV_per_atom": -0.632, "structure_is_from": "the Materials Project"}], "energy_above_that_mixture_meV_per_atom": 11}, "notes_on_the_results": {"notes": ["The relaxed crystal is itself among the listed phases, one built by analogy with a form of YIrPtSi₂.", "No lower state came from starting with parallel or opposed spins."]}, "run_times": {"relaxation_and_ground_state": ["The learned potential PET-MAD, first guess at the structure, which DFT may not use (10 atoms): 16 s on 4 vCPUs (AMD EPYC).", "r²SCAN single point, 10 runs: from 9 s (10 atoms, 196 k-points, light settings) to 31 s (20 atoms, 98 k-points, spin-polarised, light settings) on 4 vCPUs (AMD EPYC), summing to 2.7 min.", "r²SCAN single point, 2 runs (20 atoms, 108 k-points, spin-polarised, light settings): 13 to 15 s each on 16 vCPUs (AMD EPYC).", "r²SCAN relaxation (10 atoms, 256 k-points, 6 steps): 11 s on 16 vCPUs (AMD EPYC).", "r²SCAN single point with band energies (10 atoms, 256 k-points, bands at 148 k-points): 9 s on 16 vCPUs (AMD EPYC).", "r²SCAN single point with density of states (10 atoms, 147 k-points, 1,176-point k-mesh for the density of states): 13 s on 4 vCPUs (AMD EPYC).", "r²SCAN+SOC single point with density of states (10 atoms, 147 k-points, 1,176-point k-mesh for the density of states): 24 s on 16 vCPUs (AMD EPYC).", "Together these used 32 vCPU-minutes."]}}